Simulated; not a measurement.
{"material": "amorphous SiO₂/largely crystalline HfO₂ with an oxide layer of 50% Nb and 50% Sc, at 10.9×10¹⁴ cations/cm²", "family": "thinner and thicker dipole layers between amorphous silica and largely crystalline hafnia", "design": {"dopant": "Nb", "codopant": "Sc", "share": 50, "cations": 12}, "added_cations_1e14_per_cm2": {"Nb": 5.44, "Sc": 5.44}, "method": "Learned potentials made this structure. NEP89 quenched the two films, and PET-MAD relaxed them, and then, with every mass set to 25 u, melted the middle of the stack at 5000 K, held it at 3200 K for 4.5 ps, cooled it to 1400 K in 9 ps and then to 100 K, and relaxed it. r²SCAN at 500 eV (PAW, Γ point, dipole correction) then relaxed it for up to 12 steps, towards 0.12 eV/Å. Atoms tagged 0 stayed where the potentials put them, and those tagged 2 moved as one body. The undoped stacks' and crystalline oxides' values were calculated beforehand in the DFT code, with the same PAW files. A threshold shift is the vacuum step of a blank, which is the same stack with a layer of HfO₂, less this stack's. The blank's layer has as many cations as this one. What HSE06 adds to the blank is taken from a blank with eight. No cell was tested for whether bonds still join the silica to the hafnia.", "check_against_measurements": "At this dose the method failed its check. With La, Al and Y, mean shifts from the blank were 0.37 V off, where predicting no shift gives 0.29, though the three came out in the measured order. From the stack with no layer, which wasn't the check's zero, they were 0.20 V off. The measured values were interpolated or scaled from other doses, and the other elements and quantities are unchecked at this one. No measured shift was compared for Nb. Measured with Sc alone, in other stacks: −0.05 V for a whole film of its oxide, with fixed charge taken out (Adachi et al., ECS Transactions 11(4), 157, 2007).", "limits": "There is no silicon channel, gate metal or fixed charge, and the layer was put at the interface by hand. The potentials have no explicit long-range electrostatics. PET-MAD's energies favour large dipoles more than r²SCAN's do, so it probably exaggerates differences between layers. The slab's free faces can set its gap. The melt's height is fixed by an assumed volume for each oxide, which the added thickness mostly repeats.", "note": "This is one small glass. Its step scatters from glass to glass by 0.6 to 1.2 V, depending on the layer, so only the mean of many is a prediction. A state's shares are as the DFT code divides it among the atoms, and another division would give other shares.", "zero_of_the_shifts": "The blank only adds HfO₂ to HfO₂, which should shift nothing, yet its vacuum step lies 0.41 ± 0.05 V from that of the stack with no layer, for an unknown cause. So the zero of these shifts is unsure by about that much, and those from the blank were mostly more negative than the measured ones. This layer's mean shift is negative from the blank and positive from the stack with no layer, so the calculation doesn't show which way it moves a threshold.", "threshold_shift_of_all_cells_V": {"mean": -0.199, "standard_error": 0.065, "cells": 128, "mean_from_the_stack_with_no_layer": 0.211}, "r2SCAN": {"vacuum_step_hafnia_less_silica_eV": -0.839, "slab_gap_eV": 3.318, "highest_filled_state_shares": {"O": 0.95, "Si": 0.0, "Hf": 0.05, "Nb": 0.0, "Sc": 0.0}, "lowest_empty_state_shares": {"O": 0.31, "Si": 0.01, "Hf": 0.04, "Nb": 0.64, "Sc": 0.01}, "threshold_shift_V": -0.817, "largest_force_left_eV_per_angstrom": 0.29, "dopants": {"Nb": {"effective_coordination_number": 4.38, "oxygen_bond_angstrom": 1.901, "share_of_its_oxygens_on_Si": 0.2, "share_of_its_oxygens_on_Hf": 0.44}, "Sc": {"effective_coordination_number": 5.32, "oxygen_bond_angstrom": 2.096, "share_of_its_oxygens_on_Si": 0.04, "share_of_its_oxygens_on_Hf": 0.59}}, "Si_O_Si_bridges": 45, "oxygens_on_one_Si": 6, "O_O_bonds": 0}, "structure_from_the_learned_potentials": {"cell_angstrom": [10.5, 10.5, 31.0], "elements": "O Si O O Si O O O O O O O Si Si O O Si Si O O Si O O O O O O Si Si O Si Si O Si Si Si O Si O O O Si Si O O O O O Si Si O O Si Si O O O O O O Si O O O O Si O O O O Si O O O O Hf O O Hf O O O O O O O Hf O O O O O O Hf O O O O Hf O O O Hf Hf O O Hf Hf O O O O O O O O Hf O Hf O Hf Hf O Hf O Hf O Hf O Hf Hf O Hf O O Hf O Hf Hf O O Hf O Hf O O Nb O O O O Sc O O Nb O Sc O Nb O Nb O Sc O O O O Nb Sc O O Nb O Sc O O O O O Sc", "tags": "111010100010011100000100100111111011000101011111000100100001010010110010122222112211112221212122112212111122211111121222122221212111212122211211111111111111111111111111111111111111", "positions_angstrom": [[2.324, 5.446, 10.401], [2.07, 6.556, 11.545], [0.087, 1.503, 10.607], [10.174, 3.996, 5.48], [7.942, 3.466, 12.728], [6.128, 1.006, 5.957], [5.775, 1.042, 10.583], [4.032, 7.667, 8.581], [0.287, 7.834, 7.795], [8.171, 8.088, 8.145], [3.737, 4.017, 18.128], [9.475, 1.37, 5.871], [5.433, 10.312, 6.852], [3.199, 4.25, 9.787], [9.875, 8.43, 10.123], [8.827, 10.199, 11.594], [9.619, 8.668, 8.545], [2.504, 10.096, 7.113], [2.319, 4.42, 5.858], [2.261, 8.677, 6.311], [0.765, 8.012, 6.251], [6.81, 7.06, 10.132], [1.303, 0.606, 6.74], [10.314, 9.224, 5.64], [8.345, 7.646, 12.168], [5.412, 8.695, 6.534], [7.575, 3.194, 5.781], [0.143, 4.682, 13.006], [5.232, 10.249, 11.432], [4.594, 4.402, 10.622], [6.818, 7.548, 11.657], [9.038, 1.159, 10.984], [10.301, 4.046, 10.016], [4.936, 7.294, 7.277], [5.47, 4.771, 11.922], [0.796, 2.956, 10.72], [6.409, 2.52, 8.084], [6.594, 1.3, 9.145], [6.242, 6.45, 7.724], [2.298, 2.916, 10.091], [8.523, 5.543, 8.703], [9.493, 8.726, 11.688], [10.264, 0.127, 6.524], [8.117, 1.374, 9.669], [0.879, 3.437, 12.266], [3.165, 6.684, 12.764], [5.888, 6.344, 12.305], [6.247, 9.047, 11.841], [9.132, 2.937, 6.188], [0.816, 5.0, 6.112], [6.099, 10.469, 8.335], [2.146, 7.889, 10.606], [6.217, 2.586, 6.459], [9.75, 4.507, 8.577], [0.719, 6.064, 12.34], [9.269, 3.171, 7.792], [0.504, 5.069, 7.71], [4.152, 6.164, 6.4], [0.719, 6.55, 5.547], [4.108, 9.481, 10.619], [3.755, 4.588, 6.631], [4.74, 4.392, 13.355], [2.544, 9.824, 8.705], [3.454, 4.271, 8.194], [0.173, 8.72, 12.753], [7.463, 6.754, 8.717], [6.816, 3.94, 11.677], [8.61, 2.129, 12.198], [3.888, 0.28, 6.711], [4.923, 3.544, 6.132], [3.189, 8.648, 9.61], [9.679, 10.195, 7.987], [9.159, 3.517, 16.893], [2.796, 2.508, 23.5], [0.07, 2.499, 23.695], [4.2, 7.749, 23.99], [2.828, 0.751, 25.451], [8.08, 0.751, 25.452], [7.898, 2.631, 21.402], [9.895, 9.859, 15.595], [0.064, 5.996, 23.7], [8.074, 4.25, 25.466], [9.195, 6.043, 19.855], [3.836, 6.046, 19.755], [6.635, 2.543, 19.609], [4.062, 0.438, 21.792], [9.447, 4.246, 23.991], [2.824, 4.248, 25.461], [0.389, 0.744, 25.51], [5.44, 7.399, 14.903], [2.787, 5.994, 23.503], [6.609, 4.209, 21.549], [8.037, 5.994, 23.505], [7.823, 5.956, 21.333], [8.047, 2.51, 23.505], [0.07, 9.494, 23.692], [6.674, 7.748, 21.474], [3.967, 7.745, 21.798], [1.538, 2.499, 25.083], [8.077, 7.747, 25.456], [1.375, 7.78, 21.666], [5.635, 7.754, 25.52], [0.0, 0.841, 20.157], [5.943, 9.778, 17.63], [6.494, 2.728, 16.816], [3.996, 2.456, 20.145], [4.2, 4.25, 23.99], [6.789, 2.502, 25.088], [5.316, 9.498, 23.699], [3.947, 4.421, 21.788], [9.27, 0.826, 21.797], [6.208, 9.557, 19.75], [9.144, 7.781, 21.847], [0.335, 4.431, 14.592], [9.248, 2.652, 19.8], [0.385, 7.747, 25.515], [5.197, 7.64, 20.072], [5.64, 0.75, 25.513], [9.452, 7.745, 23.988], [5.633, 4.25, 25.519], [7.816, 9.469, 21.377], [4.206, 0.752, 23.987], [2.825, 7.747, 25.458], [6.784, 5.999, 25.091], [5.321, 2.503, 23.698], [8.23, 2.283, 18.015], [5.313, 6.002, 23.704], [2.516, 9.487, 21.451], [2.794, 9.497, 23.502], [2.487, 6.067, 21.37], [6.575, 6.862, 16.483], [0.168, 8.537, 17.896], [1.536, 9.494, 25.083], [9.056, 9.531, 19.811], [8.046, 9.497, 23.503], [5.07, 4.308, 20.094], [0.382, 4.246, 25.517], [9.457, 0.746, 23.985], [6.787, 9.499, 25.085], [1.447, 0.779, 21.64], [3.528, 9.079, 19.594], [1.533, 5.994, 25.087], [5.459, 7.752, 17.926], [5.321, 0.903, 20.288], [6.815, 0.811, 21.605], [5.52, 5.079, 15.797], [2.122, 9.156, 18.185], [1.117, 9.597, 19.871], [4.164, 2.084, 15.191], [2.726, 7.694, 17.309], [6.355, 5.916, 19.75], [2.403, 2.59, 21.446], [1.433, 2.265, 19.505], [4.659, 0.29, 12.875], [3.949, 0.237, 14.63], [7.174, 3.136, 14.132], [2.602, 5.719, 17.915], [2.424, 9.749, 14.587], [5.719, 3.281, 15.336], [1.317, 6.244, 19.629], [4.2, 6.107, 14.315], [9.161, 4.281, 21.83], [10.375, 7.762, 20.186], [0.744, 4.924, 17.595], [2.411, 0.231, 17.324], [1.363, 4.33, 21.372], [7.666, 8.547, 16.89], [9.272, 9.683, 17.284], [0.639, 8.626, 14.62], [0.134, 6.916, 15.524], [4.786, 0.783, 18.297], [10.062, 5.226, 16.163], [5.127, 9.952, 15.757], [3.091, 2.132, 18.306], [3.006, 5.768, 15.555], [8.248, 5.877, 16.312], [9.024, 4.651, 12.826], [9.891, 0.851, 18.059], [7.567, 0.419, 17.482], [0.038, 4.523, 19.886]]}, "structure_after_r2SCAN": {"cell_angstrom": [10.5, 10.5, 31.0], "elements": "O Si O O Si O O O O O O O Si Si O O Si Si O O Si O O O O O O Si Si O Si Si O Si Si Si O Si O O O Si Si O O O O O Si Si O O Si Si O O O O O O Si O O O O Si O O O O Si O O O O Hf O O Hf O O O O O O O Hf O O O O O O Hf O O O O Hf O O O Hf Hf O O Hf Hf O O O O O O O O Hf O Hf O Hf Hf O Hf O Hf O Hf O Hf Hf O Hf O O Hf O Hf Hf O O Hf O Hf O O Nb O O O O Sc O O Nb O Sc O Nb O Nb O Sc O O O O Nb Sc O O Nb O Sc O O O O O Sc", "tags": "111010100010011100000100100111111011000101011111000100100001010010110010122222112211112221212122112212111122211111121222122221212111212122211211111111111111111111111111111111111111", "positions_angstrom": [[2.46, 5.49, 10.375], [2.097, 6.629, 11.459], [0.122, 1.51, 10.549], [10.174, 3.996, 5.48], [8.016, 3.562, 12.711], [6.128, 1.006, 5.957], [5.728, 1.137, 10.537], [4.032, 7.667, 8.581], [0.287, 7.834, 7.795], [8.171, 8.088, 8.145], [4.314, 4.434, 17.438], [9.475, 1.37, 5.871], [5.433, 10.312, 6.852], [3.271, 4.251, 9.789], [9.829, 8.443, 10.117], [8.895, 10.27, 11.639], [9.619, 8.668, 8.545], [2.504, 10.096, 7.113], [2.319, 4.42, 5.858], [2.261, 8.677, 6.311], [0.765, 8.012, 6.251], [6.863, 7.158, 10.127], [1.303, 0.606, 6.74], [10.314, 9.224, 5.64], [8.333, 7.765, 12.22], [5.412, 8.695, 6.534], [7.575, 3.194, 5.781], [0.287, 4.744, 12.924], [5.187, 10.386, 11.449], [4.697, 4.373, 10.578], [6.826, 7.708, 11.631], [9.072, 1.198, 10.955], [10.327, 4.053, 10.005], [4.936, 7.294, 7.277], [5.548, 4.863, 11.858], [0.836, 2.957, 10.684], [6.409, 2.52, 8.084], [6.594, 1.3, 9.145], [6.242, 6.45, 7.724], [2.348, 2.933, 10.085], [8.523, 5.543, 8.703], [9.522, 8.781, 11.677], [10.264, 0.127, 6.524], [8.121, 1.322, 9.652], [0.932, 3.43, 12.225], [3.175, 6.858, 12.661], [5.851, 6.49, 12.201], [6.257, 9.205, 11.806], [9.132, 2.937, 6.188], [0.816, 5.0, 6.112], [6.099, 10.469, 8.335], [2.11, 7.93, 10.5], [6.217, 2.586, 6.459], [9.75, 4.507, 8.577], [0.71, 6.096, 12.12], [9.269, 3.171, 7.792], [0.504, 5.069, 7.71], [4.152, 6.164, 6.4], [0.719, 6.55, 5.547], [4.095, 9.528, 10.65], [3.755, 4.588, 6.631], [4.823, 4.586, 13.305], [2.544, 9.824, 8.705], [3.454, 4.271, 8.194], [0.311, 8.741, 12.591], [7.463, 6.754, 8.717], [6.978, 4.185, 11.639], [8.645, 2.242, 12.096], [3.888, 0.28, 6.711], [4.923, 3.544, 6.132], [3.218, 8.683, 9.606], [9.679, 10.195, 7.987], [9.543, 3.829, 16.336], [3.435, 3.019, 23.034], [0.709, 3.01, 23.229], [4.839, 8.26, 23.524], [3.467, 1.262, 24.985], [8.718, 1.262, 24.986], [8.546, 3.102, 20.964], [10.314, 10.336, 15.148], [0.703, 6.507, 23.233], [8.713, 4.761, 25.0], [9.778, 6.568, 19.415], [4.435, 6.441, 19.291], [7.249, 3.018, 19.246], [4.621, 1.012, 21.32], [10.086, 4.757, 23.525], [3.463, 4.759, 24.995], [1.028, 1.256, 25.044], [5.705, 7.828, 14.525], [3.426, 6.505, 23.037], [7.254, 4.702, 21.138], [8.676, 6.505, 23.039], [8.425, 6.477, 20.9], [8.685, 3.021, 23.039], [0.709, 10.005, 23.225], [7.277, 8.248, 21.039], [4.573, 8.229, 21.332], [2.176, 3.01, 24.617], [8.715, 8.258, 24.99], [1.987, 8.276, 21.227], [6.274, 8.265, 25.054], [0.625, 1.327, 19.649], [6.509, 10.204, 17.241], [6.878, 3.278, 16.705], [4.626, 3.006, 19.613], [4.839, 4.761, 23.524], [7.427, 3.013, 24.621], [5.955, 10.01, 23.232], [4.606, 4.918, 21.366], [9.882, 1.324, 21.299], [6.777, 10.034, 19.339], [9.758, 8.301, 21.393], [0.792, 4.733, 14.444], [9.874, 3.154, 19.328], [1.024, 8.258, 25.049], [5.783, 8.099, 19.639], [6.279, 1.261, 25.047], [10.091, 8.256, 23.521], [6.272, 4.761, 25.053], [8.412, 9.963, 20.915], [4.844, 1.263, 23.52], [3.463, 8.258, 24.992], [7.423, 6.51, 24.624], [5.96, 3.014, 23.232], [8.73, 2.712, 17.614], [5.952, 6.513, 23.238], [3.102, 9.969, 20.986], [3.433, 10.009, 23.036], [3.106, 6.534, 20.922], [7.038, 7.332, 16.026], [0.784, 9.056, 17.339], [2.175, 10.006, 24.617], [9.618, 9.969, 19.304], [8.685, 10.008, 23.037], [5.744, 4.777, 19.73], [1.021, 4.757, 25.051], [10.096, 1.258, 23.519], [7.425, 10.01, 24.619], [2.024, 1.241, 21.183], [4.108, 9.552, 19.13], [2.171, 6.505, 24.621], [6.025, 8.18, 17.516], [5.914, 1.414, 19.852], [7.413, 1.296, 21.177], [5.957, 5.59, 15.436], [2.704, 9.589, 17.694], [1.707, 10.064, 19.377], [4.364, 2.446, 15.331], [3.315, 8.083, 16.981], [6.967, 6.409, 19.348], [3.069, 2.995, 20.956], [2.113, 2.599, 18.98], [4.663, 0.566, 12.842], [4.097, 0.541, 14.689], [7.145, 3.195, 14.031], [3.101, 6.083, 17.531], [2.796, 9.796, 14.436], [5.86, 3.707, 15.333], [1.897, 6.758, 19.222], [4.47, 6.478, 14.088], [9.807, 4.785, 21.357], [10.978, 8.253, 19.751], [1.146, 5.237, 17.384], [3.071, 0.613, 16.674], [2.046, 4.76, 20.86], [8.172, 9.02, 16.419], [9.778, 10.156, 16.849], [0.983, 8.877, 14.388], [0.488, 7.23, 15.305], [5.355, 1.224, 17.886], [10.451, 5.549, 15.96], [5.536, 10.288, 15.458], [3.733, 2.568, 17.706], [3.337, 6.119, 15.395], [8.655, 6.259, 16.161], [9.158, 4.661, 12.984], [10.425, 1.323, 17.596], [8.086, 0.89, 17.029], [0.588, 5.022, 19.506]]}, "run_times": ["melt and quench of 2 cells with the learned potential PET-MAD, 64 runs (180 atoms): 2,268 to 5,567 s each on 4 vCPUs (AMD EPYC, Intel Xeon).", "r²SCAN relaxation, 128 runs (180 atoms): 93 to 1,139 s each on 16 vCPUs (AMD EPYC, Intel Xeon).", "HSE06 single point, 4 runs (180 atoms): 490 to 1,133 s each on 16 vCPUs (AMD EPYC, Intel Xeon)."]}